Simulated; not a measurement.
{"series": "Ions by the loss of OH from MH(OH)3, in the gas", "what_changes": "the central atom, M", "about": "These values are gathered from the members' own records, and the series may have further members that aren't given here. A pair of members is compared in the methods that have both. The methods disagree on it if two put it in opposite orders, each by more than any stated margin, and it's otherwise too close to tell if one is within that margin. Signs are counted likewise. A percentage is null where the mean size is within the margin. Agreement between methods doesn't show that they're right.", "quantities": [{"quantity": "the threshold at 0 K of dissociative attachment, with the electron on what is lost, in eV", "methods_and_checks": ["A threshold is the least energy that an electron has to bring for the parts at rest, with no barrier or resonance calculated, and a negative one means that the step gives out energy. Single points in PySCF, in a triple-zeta basis with diffuse functions (quadruple zeta for CCSD(T)), on ωB97X-D3(BJ) structures, with a shared spin–orbit shift and, unless the value is vertical, zero-point energy. A member may never have been made. Each ion has the lowest form that any start reached. Other isomers weren't searched for, and may lie lower. Thresholds of attachment aren't checked against measurements."], "members": [{"member": "e⁻ + SiH(OH)3 → SiH(OH)2 + OH⁻", "ωB97M-V": 4.11, "PBE0-D3(BJ)": 3.96, "r²SCAN-D4": 3.92, "B2GP-PLYP-D3(BJ)": 4.0, "CCSD(T)": 4.06}, {"member": "e⁻ + GeH(OH)3 → GeH(OH)2 + OH⁻", "ωB97M-V": 2.76, "PBE0-D3(BJ)": 2.76, "r²SCAN-D4": 2.68, "B2GP-PLYP-D3(BJ)": 2.78, "CCSD(T)": 2.84}, {"member": "e⁻ + SnH(OH)3 → SnH(OH)2 + OH⁻", "ωB97M-V": 2.19, "PBE0-D3(BJ)": 2.17, "r²SCAN-D4": 2.1, "B2GP-PLYP-D3(BJ)": 2.15, "CCSD(T)": 2.23}], "agreement": {"margin": 0.05, "all methods": {"on_each_member's_sign": {"agree": 3, "disagree": 0}, "on_each_pair's_order": {"agree": 3, "disagree": 0}}, "PBE0-D3(BJ) against ωB97M-V": {"on_each_member's_sign": {"agree": 3, "disagree": 0}, "on_each_pair's_order": {"agree": 3, "disagree": 0}, "mean_difference": -0.0567, "mean_absolute_difference_as_percent_of_the_mean_size": 1.9, "mean_absolute_difference_in_changes_between_members_as_percent_of_their_mean_size": 7.8}, "r²SCAN-D4 against ωB97M-V": {"on_each_member's_sign": {"agree": 3, "disagree": 0}, "on_each_pair's_order": {"agree": 3, "disagree": 0}, "mean_difference": -0.12, "mean_absolute_difference_as_percent_of_the_mean_size": 4.0, "mean_absolute_difference_in_changes_between_members_as_percent_of_their_mean_size": 5.7}, "B2GP-PLYP-D3(BJ) against ωB97M-V": {"on_each_member's_sign": {"agree": 3, "disagree": 0}, "on_each_pair's_order": {"agree": 3, "disagree": 0}, "mean_difference": -0.0433, "mean_absolute_difference_as_percent_of_the_mean_size": 1.9, "mean_absolute_difference_in_changes_between_members_as_percent_of_their_mean_size": 6.8}, "CCSD(T) against ωB97M-V": {"on_each_member's_sign": {"agree": 3, "disagree": 0}, "on_each_pair's_order": {"agree": 3, "disagree": 0}, "mean_difference": 0.0233, "mean_absolute_difference_as_percent_of_the_mean_size": 1.9, "mean_absolute_difference_in_changes_between_members_as_percent_of_their_mean_size": 6.8}}}, {"quantity": "the threshold at 0 K of dissociative ionisation, in eV", "methods_and_checks": ["A threshold is the least energy that an electron has to bring for the parts at rest, with no barrier or resonance calculated, and a negative one means that the step gives out energy. Single points in PySCF, in a triple-zeta basis with diffuse functions (quadruple zeta for CCSD(T)), on ωB97X-D3(BJ) structures, with a shared spin–orbit shift and, unless the value is vertical, zero-point energy. A member may never have been made. Each ion has the lowest form that any start reached. Other isomers weren't searched for, and may lie lower. The check that follows covers only the members that are marked as within it. On 16 measured thresholds of dissociative ionisation (of halomethanes, three hydrides and three carbonyls), ωB97M-V is off by a mean of 0.25 eV (2.1%), which passes the limit of 3% that was set beforehand, as do its trends."], "members": [{"member": "e⁻ + SiH(OH)3 → SiH(OH)2⁺ + OH + 2 e⁻", "ωB97M-V": 12.53, "PBE0-D3(BJ)": 12.49, "r²SCAN-D4": 12.52, "B2GP-PLYP-D3(BJ)": 12.53, "CCSD(T)": 12.66}, {"member": "e⁻ + GeH(OH)3 → GeH(OH)2⁺ + OH + 2 e⁻", "ωB97M-V": 11.9, "PBE0-D3(BJ)": 11.83, "r²SCAN-D4": 11.87, "B2GP-PLYP-D3(BJ)": 11.93, "CCSD(T)": 12.03}, {"member": "e⁻ + SnH(OH)3 → SnH(OH)2⁺ + OH + 2 e⁻", "ωB97M-V": 11.54, "PBE0-D3(BJ)": 11.42, "r²SCAN-D4": 11.47, "B2GP-PLYP-D3(BJ)": 11.52, "CCSD(T)": 11.64}], "agreement": {"margin": 0.05, "all methods": {"on_each_member's_sign": {"agree": 3, "disagree": 0}, "on_each_pair's_order": {"agree": 3, "disagree": 0}}, "PBE0-D3(BJ) against ωB97M-V": {"on_each_member's_sign": {"agree": 3, "disagree": 0}, "on_each_pair's_order": {"agree": 3, "disagree": 0}, "mean_difference": -0.0767, "mean_absolute_difference_as_percent_of_the_mean_size": 0.6, "mean_absolute_difference_in_changes_between_members_as_percent_of_their_mean_size": 8.1}, "r²SCAN-D4 against ωB97M-V": {"on_each_member's_sign": {"agree": 3, "disagree": 0}, "on_each_pair's_order": {"agree": 3, "disagree": 0}, "mean_difference": -0.0367, "mean_absolute_difference_as_percent_of_the_mean_size": 0.3, "mean_absolute_difference_in_changes_between_members_as_percent_of_their_mean_size": 6.1}, "B2GP-PLYP-D3(BJ) against ωB97M-V": {"on_each_member's_sign": {"agree": 3, "disagree": 0}, "on_each_pair's_order": {"agree": 3, "disagree": 0}, "mean_difference": 0.00333, "mean_absolute_difference_as_percent_of_the_mean_size": 0.1, "mean_absolute_difference_in_changes_between_members_as_percent_of_their_mean_size": 5.1}, "CCSD(T) against ωB97M-V": {"on_each_member's_sign": {"agree": 3, "disagree": 0}, "on_each_pair's_order": {"agree": 3, "disagree": 0}, "mean_difference": 0.12, "mean_absolute_difference_as_percent_of_the_mean_size": 1.0, "mean_absolute_difference_in_changes_between_members_as_percent_of_their_mean_size": 3.0}}}, {"quantity": "the threshold at 0 K of dissociative attachment, with the electron on what remains, in eV", "methods_and_checks": ["A threshold is the least energy that an electron has to bring for the parts at rest, with no barrier or resonance calculated, and a negative one means that the step gives out energy. Single points in PySCF, in a triple-zeta basis with diffuse functions (quadruple zeta for CCSD(T)), on ωB97X-D3(BJ) structures, with a shared spin–orbit shift and, unless the value is vertical, zero-point energy. A member may never have been made. Each ion has the lowest form that any start reached. Other isomers weren't searched for, and may lie lower. Thresholds of attachment aren't checked against measurements."], "members": [{"member": "e⁻ + SiH(OH)3 → SiH(OH)2⁻ + OH", "ωB97M-V": 4.61, "PBE0-D3(BJ)": 4.54, "r²SCAN-D4": 4.62, "B2GP-PLYP-D3(BJ)": 4.73, "CCSD(T)": 4.7}, {"member": "e⁻ + GeH(OH)3 → GeH(OH)2⁻ + OH", "ωB97M-V": 2.51, "PBE0-D3(BJ)": 2.52, "r²SCAN-D4": 2.5, "B2GP-PLYP-D3(BJ)": 2.64, "CCSD(T)": 2.67}, {"member": "e⁻ + SnH(OH)3 → SnH(OH)2⁻ + OH", "ωB97M-V": 1.51, "PBE0-D3(BJ)": 1.47, "r²SCAN-D4": 1.46, "B2GP-PLYP-D3(BJ)": 1.51, "CCSD(T)": 1.58}], "agreement": {"margin": 0.05, "all methods": {"on_each_member's_sign": {"agree": 3, "disagree": 0}, "on_each_pair's_order": {"agree": 3, "disagree": 0}}, "PBE0-D3(BJ) against ωB97M-V": {"on_each_member's_sign": {"agree": 3, "disagree": 0}, "on_each_pair's_order": {"agree": 3, "disagree": 0}, "mean_difference": -0.0333, "mean_absolute_difference_as_percent_of_the_mean_size": 1.4, "mean_absolute_difference_in_changes_between_members_as_percent_of_their_mean_size": 2.6}, "r²SCAN-D4 against ωB97M-V": {"on_each_member's_sign": {"agree": 3, "disagree": 0}, "on_each_pair's_order": {"agree": 3, "disagree": 0}, "mean_difference": -0.0167, "mean_absolute_difference_as_percent_of_the_mean_size": 0.8, "mean_absolute_difference_in_changes_between_members_as_percent_of_their_mean_size": 1.9}, "B2GP-PLYP-D3(BJ) against ωB97M-V": {"on_each_member's_sign": {"agree": 3, "disagree": 0}, "on_each_pair's_order": {"agree": 3, "disagree": 0}, "mean_difference": 0.0833, "mean_absolute_difference_as_percent_of_the_mean_size": 2.9, "mean_absolute_difference_in_changes_between_members_as_percent_of_their_mean_size": 4.2}, "CCSD(T) against ωB97M-V": {"on_each_member's_sign": {"agree": 3, "disagree": 0}, "on_each_pair's_order": {"agree": 3, "disagree": 0}, "mean_difference": 0.107, "mean_absolute_difference_as_percent_of_the_mean_size": 3.7, "mean_absolute_difference_in_changes_between_members_as_percent_of_their_mean_size": 2.9}}}]}